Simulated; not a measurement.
{"formula": "Ca2NiIrZn", "space_group": "Imm2", "property": "electric field gradients and quadrupole couplings", "method": {"name": "r²SCAN", "program": "our DFT code", "known_error": "These runs use's own PAW data, which differ from the ground state's."}, "notes": ["The gradients are for atoms at rest. Vzz is the tensor's principal value of largest size. A coupling is the size of eQVzz/h, for the isotope's tabulated quadrupole moment Q (Stone, IAEA, INDC(NDS)-0833, 2021).", "Spin–orbit coupling is left out, which can move the gradients at and beside Ir. In our tests it moved some heavy elements' by next to nothing, and Bi's in Bi₂Se₃ by over half."], "caution": "Some of these results are doubtful; see the notes after them.", "structure": {"cell": {"a": 4.161, "b": 8.76, "c": 5.346}, "sites": [["Ca", "4d", 0, 0.2997, 0], ["Ni", "2a", 0, 0, 0.2635], ["Ir", "2a", 0, 0, 0.7241], ["Zn", "2b", 0, 0.5, 0.4985]], "relaxed_in": "r²SCAN", "starting_structure": "a calculated one from the Open Quantum Materials Database"}, "values": {"sites": {"Ca": {"Vzz_1e21_V_per_m2": -3.34, "asymmetry": 0.87, "isotope": "43Ca", "quadrupole_coupling_size_MHz": 3.29, "highest_NQR_line_MHz": 0.648}, "Ni": {"Vzz_1e21_V_per_m2": -3.57, "asymmetry": 0.13, "isotope": "61Ni", "quadrupole_coupling_size_MHz": 14.0, "highest_NQR_line_MHz": 7.01}, "Ir": {"Vzz_1e21_V_per_m2": -24.7, "asymmetry": 0.6, "Vzz_axis": "along c (towards a neighbouring Ni)", "isotope": "191Ir", "quadrupole_coupling_size_MHz": 487, "highest_NQR_line_MHz": 258}, "Zn": {"Vzz_1e21_V_per_m2": 8.62, "asymmetry": 0.67, "isotope": "67Zn", "quadrupole_coupling_size_MHz": 25.4, "highest_NQR_line_MHz": 7.11}}}, "ground_state": {"method": "r²SCAN", "program": "our DFT code", "energy_above_hull_meV_per_atom": 1, "magnetic_order": "none"}, "notes_on_the_results": {"notes": ["By Löwdin's projections in our DFT code, Ir's d orbitals hold 8.42 electrons, and dxy + dx²−y² − (dxz + dyz)/2 − dz² is +0.16, with z along the axis of Vzz. These counts move charge from anions to cations, so they compare only between sites with like neighbours, and to about 0.03 electron. A positive imbalance makes Vzz more positive, but uneven p orbitals, which aren't counted, often outweigh it.", "The gradient at Ir is less sure than the known error says.", "The gradient at Ni is less sure than the known error says. In our repeats of gradients over 0.3 × 10²¹ V/m² that passed our other checks, our DFT code's and VASP's sizes differed by over a quarter at 17 of 48 sites of Ni, against 4% of the sites of most other elements.", "At Ca, Ni and Zn, a coarser mesh of k-points may change the gradient by up to a quarter, or by 0.04 × 10²¹ V/m² where it is small.", "Where the asymmetry is near 1, Vzz's sign and axis say little."]}, "run_times": {"this_property": ["Our DFT code, r²SCAN single point with electric field gradients (5 atoms, 4,000 k-points): 2.0 min on 4 vCPUs (Intel Xeon).", "Our DFT code, r²SCAN single point with electric field gradients on a coarser k-mesh as a check (5 atoms, 1,920 k-points): 81 s on 4 vCPUs (Intel Xeon).", "Our DFT code, r²SCAN single point (5 atoms, 864 k-points): 34 s on 4 vCPUs (AMD EPYC).", "Together these used 16 vCPU-minutes."]}}